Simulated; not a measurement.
{"formula": "La4Ni2Cu", "space_group": "Cc", "property": "orbital make-up of the electronic states", "method": {"name": "r²SCAN, with Löwdin's projections of the states", "program": "our DFT code", "known_error": "In our tests on 61 crystals, our DFT code and VASP agreed within 0.05 eV on a centre and 1 point on a share nine times in ten, but another choice of orbitals often changes a share by 10 to 60% of itself, and typically moves a centre by 0.1 eV, or by 0.3 for an early metal's d and 0.7 for a metal's p."}, "notes": ["Our DFT code projects the states on free atoms' orbitals, made orthogonal by Löwdin's method, and our own script averages over energy, so counts and shares are approximate.", "A shell's centre is the mean energy of the middle 80% of its filled states, over all its element's atoms, and its marks are the means around their 10% and 90% points. Its count includes its share of the bonds, so a formally empty shell has one too.", "Energies are from the Fermi level, and states are counted down to −12 eV, or −17 for La 5d. A shell may have gaps between its marks, so its centre is a mean and needn't be a level. Weight in a distant band can pull a mark far out, and the centre too.", "Densities of states are of both spins, and are converged to about 5%, except beside narrow peaks and in dips. Those at the Fermi level are averaged over about 0.1 eV, so beside a steep edge they take in its tail.", "The rest of the states lies in shells that aren't named, such as most elements' outer s, or in no orbital, as between the atoms. Most metals' empty p shells aren't projected on, so their neighbours' counts and shares take in part of that weight.", "The d shell of La is wide enough to take in part of the neighbours' states, so its weight in the filled states and at the Fermi level can be too high.", "The f shell of La is empty in the free atom, so its count is mixed in from other states, and its weight in the filled states and at the Fermi level depends much on the projection."], "values": {"filled_shells": {"La 5d": {"electrons_per_atom": 2.4, "centre_eV": -1.69, "lower_mark_eV": -3.5, "upper_mark_eV": -0.2}, "La 4f": {"electrons_per_atom": 0.2, "centre_eV": -1.51, "lower_mark_eV": -2.9, "upper_mark_eV": -0.2}, "Ni 3d": {"electrons_per_atom": 8.8, "centre_eV": -2.08, "lower_mark_eV": -2.6, "upper_mark_eV": -1.6}, "Cu 3d": {"electrons_per_atom": 9.7, "centre_eV": -3.14, "lower_mark_eV": -3.4, "upper_mark_eV": -2.4}}, "states_at_the_fermi_level_per_eV_per_atom": 0.81, "mean_states_per_eV_per_atom_in_ranges_from_the_fermi_level": {"−1.5 to 0 eV": 0.67, "−0.3 to 0 eV": 0.86, "0 to 0.3 eV": 0.92, "0 to 1.5 eV": 1.16}, "shares_at_the_fermi_level_percent": {"La 5d": 66, "Ni 3d": 9, "La 4f": 7, "Cu 3d": 1, "the rest": 17}, "states_at_the_fermi_level_per_eV_per_atom_of_its_element": {"La 5d": 0.94, "La 4f": 0.095, "Ni 3d": 0.26, "Cu 3d": 0.083}}, "structure": {"cell": {"a": 8.61, "b": 14.539, "c": 7.115, "beta": 126.4}, "sites": [["La", "4a", 0, 0.0278, 0], ["La", "4a", 0.0238, 0.4637, 0.8188], ["La", "4a", 0.0586, 0.2742, 0.1616], ["La", "4a", 0.1971, 0.1882, 0.7735], ["Ni", "4a", 0.2603, 0.0922, 0.4346], ["Ni", "4a", 0.3367, 0.3504, 0.0969], ["Cu", "4a", 0.2918, 0.3692, 0.7031]], "relaxed_in": "r²SCAN", "starting_structure": "a calculated one from the Alexandria database"}, "ground_state": {"method": "r²SCAN", "program": "our DFT code", "energy_above_hull_meV_per_atom": 37, "magnetic_order": "none"}, "notes_on_the_results": {"notes": ["Within 1.5 eV of the Fermi level the density of states, per eV and atom and averaged over about 0.1 eV, is highest (1.57) at +1.35 eV. Within 1.5 eV of the Fermi level it is lowest (0.17) at −1.40 eV."]}, "run_times": {"this_property": ["Our DFT code, r²SCAN single point with density of states (14 atoms, 6×6×6 k-mesh, 11×11×11 k-mesh for the density of states): 3.6 min on 16 vCPUs (AMD EPYC)."]}}